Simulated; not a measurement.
{"formula": "K2LiPS4", "space_group": "Fddd", "property": "spin–orbit splittings at the band edges", "method": {"name": "r²SCAN with spin–orbit coupling", "program": "dft", "known_error": "In our tests on 11 semiconductors with no atom heavier than tellurium, r²SCAN's split-off energies were typically 5% under the measured ones (in Carrier and Wei, arXiv:cond-mat/0403409), while its gaps are usually too narrow, and its spin splittings have had only one test against measurement (Sakano et al., arXiv:1205.3005)."}, "notes": ["The bands, and so the gap, were made self-consistent with spin–orbit coupling, with no atom moved.", "The crystal has an inversion, which with time reversal keeps every level twofold, so no band's spins are split.", "Coordinates of k are in the reciprocal axes of the conventional cell.", "The remaining notes are on the crystal's structure and ground state.", "The gap in r²SCAN+rVV10 is typically 20 to 30% too narrow, by our tests."], "structure": {"origin_choice": 2, "cell": {"a": 5.629, "b": 12.529, "c": 22.929}, "sites": [["K", "16g", 0.125, 0.125, 0.3051], ["Li", "8a", 0.125, 0.125, 0.125], ["P", "8b", 0.125, 0.125, 0.625], ["S", "32h", 0.0829, 0.2787, 0.8239]], "relaxed_in": "r²SCAN+rVV10", "starting_structure": "a calculated one from the Alexandria database"}, "values": {"r²SCAN_gap_without_the_coupling_eV": 2.88, "r²SCAN_gap_with_the_coupling_eV": 2.88, "valence_top_at": "Γ", "conduction_bottom_at": "near k = (0.45, 0.03, 0.01)", "valence_spin_splitting_meV": 0, "valence_spin_splitting_coefficient_α_eV_Å": 0, "conduction_spin_splitting_meV": 0, "conduction_spin_splitting_coefficient_α_eV_Å": 0}, "ground_state": {"method": "r²SCAN+rVV10", "program": "dft", "energy_above_hull_meV_per_atom": 55, "magnetic_order": "none"}, "notes_on_the_results": {"notes": ["Without the coupling, neither edge is a threefold level that lies clear of the other bands, so no split-off energy is given."]}, "run_times": {"this_property": ["r²SCAN single point, 2 runs (16 atoms): 11 s (20 k-points) and 14 s (120 k-points) on 4 vCPUs (Intel Xeon).", "r²SCAN single point with band energies (16 atoms, 20 k-points, bands at 42 k-points): 8 s on 16 vCPUs (Intel Xeon).", "r²SCAN single point with band energies, 2 runs (16 atoms, 20 k-points): 12 s (bands at 22 k-points) and 14 s (bands at 28 k-points) on 4 vCPUs (Intel Xeon).", "r²SCAN+SOC single point with band energies (16 atoms, 20 k-points, with a search for the band edges over many further k-points): 16 s on 16 vCPUs (Intel Xeon).", "Together these used 9.8 vCPU-minutes."]}}